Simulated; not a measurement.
{"formula": "BaNi2As2", "space_group": "I4/mmm", "property": "phonon spectrum", "method": {"name": "harmonic phonons by finite displacements in r²SCAN", "program": "The DFT code for the forces and phonopy 4.13 for the interpolation, with our own scripts for the force constants and sums", "known_error": "In our tests on crystals that r²SCAN makes metals without moments, the entropy at 298 K was typically 2% from the measured one and at worst 13% too low (13 crystals), the highest optical frequency at Γ, without any longitudinal shift, typically 4% and at worst 14% (14), and the zone's boundary wasn't tested."}, "notes": ["The force constants are from frozen waves at 10 distinct wavevectors, on a superlattice that is at least 11 Å across. The softest waves were calculated again with more k-points.", "The electrons are smeared by 0.15 eV, which weakens any anomaly that comes from the Fermi surface.", "The sums over the modes are given whether or not the crystal survives to each temperature, and leave out anharmonicity, thermal expansion and the electrons' part.", "The k-points can move a metal's low modes far: in our tests a denser mesh raised one by half in one metal, and made a large imaginary one real in another.", "An instability that the Fermi surface causes between the calculated wavevectors could be missed, as could a weak one to a uniform strain.", "The Debye temperature is that of a Debye spectrum with the same mean frequency, and can lie far from the usual one, which rests on the sound waves.", "The dispersion's lines are in the reciprocal axes of the conventional cell, and run from Γ up to the wave that doubles the primitive cell. A point with * is interpolated, which is least sure for the lowest branches, and can make a real mode imaginary.", "Wavevectors q are in the reciprocal axes of the conventional cell."], "structure": {"cell": {"a": 4.089, "c": 12}, "sites": [["Ba", "2a", 0, 0, 0], ["Ni", "4d", 0, 0.5, 0.25], ["As", "4e", 0, 0, 0.3444]], "relaxed_in": "r²SCAN", "starting_structure": "a calculated one from the Materials Project"}, "values": {"has_imaginary_modes": false, "highest_frequency_cm-1": 244, "optical_frequencies_at_gamma_cm-1": [37, 37, 92, 92, 103, 169, 187, 225, 238, 238, 244, 244], "frequencies_at_zone_boundary_cm-1": {"q = (0, 0, 1)": [31, 31, 56, 56, 79, 79, 79, 81, 163, 171, 229, 238, 238, 244, 244], "q = (1/2, 0, 1/2)": [45, 55, 63, 70, 78, 82, 113, 140, 141, 210, 212, 220, 221, 237, 237], "q = (1/2, 1/2, 0)": [48, 77, 82, 84, 84, 92, 93, 175, 175, 200, 201, 219, 219, 219, 222]}, "dispersion_cm-1": {"(ζ, 0, 0)": {"ζ = 0": [0, 0, 0, 37, 37, 92, 92, 103, 169, 187, 225, 238, 238, 244, 244], "ζ = 1/4*": [32, 34, 47, 82, 85, 86, 91, 95, 163, 188, 221, 232, 235, 237, 241], "ζ = 1/2": [49, 52, 67, 71, 73, 84, 113, 141, 141, 209, 214, 221, 221, 237, 237], "ζ = 3/4*": [40, 57, 59, 61, 73, 89, 96, 104, 162, 180, 224, 233, 234, 237, 241], "ζ = 1": [31, 31, 56, 56, 79, 79, 79, 81, 163, 171, 229, 238, 238, 244, 244]}, "(ζ, ζ, 0)": {"ζ = 0": [0, 0, 0, 37, 37, 92, 92, 103, 169, 187, 225, 238, 238, 244, 244], "ζ = 1/8*": [33, 42, 49, 52, 59, 87, 95, 98, 166, 186, 223, 235, 237, 241, 241], "ζ = 1/4": [56, 69, 71, 79, 87, 89, 98, 102, 165, 185, 217, 228, 232, 233, 234], "ζ = 3/8*": [58, 74, 75, 85, 88, 92, 97, 147, 171, 193, 213, 215, 223, 226, 228], "ζ = 1/2": [48, 77, 82, 84, 84, 92, 93, 175, 175, 200, 201, 219, 219, 219, 222]}, "(0, 0, ζ)": {"ζ = 0": [0, 0, 0, 37, 37, 92, 92, 103, 169, 187, 225, 238, 238, 244, 244], "ζ = 1/4*": [14, 14, 25, 38, 38, 90, 90, 102, 168, 185, 227, 238, 238, 244, 244], "ζ = 1/2": [25, 25, 43, 43, 47, 87, 87, 98, 166, 180, 228, 238, 238, 244, 244], "ζ = 3/4*": [30, 30, 51, 51, 66, 82, 82, 91, 164, 174, 229, 238, 238, 244, 244], "ζ = 1": [31, 31, 56, 56, 79, 79, 79, 81, 163, 171, 229, 238, 238, 244, 244]}}, "density_of_states": {"bin_width_cm-1": 20, "percent_of_modes": [0, 2, 10, 14, 18, 6, 2, 4, 5, 4, 9, 24, 2]}, "mean_frequency_cm-1": 142, "mean_frequency_by_element_cm-1": {"Ba": 81, "Ni": 156, "As": 158}, "debye_temperature_of_the_mean_frequency_K": 272, "widest_gap_cm-1": 0, "zero_point_energy_meV_per_atom": 26.4, "vibrational_free_energy_meV_per_atom": {"50 K": 25, "100 K": 20, "200 K": -4, "298 K": -39, "600 K": -190, "1000 K": -449}, "vibrational_entropy_J_per_K_mol_atoms": {"50 K": 5.9, "100 K": 15.4, "200 K": 29.5, "298 K": 38.7, "600 K": 55.7, "1000 K": 68.4}, "isochoric_heat_capacity_J_per_K_mol_atoms": {"50 K": 9.8, "100 K": 17.5, "200 K": 22.5, "298 K": 23.8, "600 K": 24.6, "1000 K": 24.8}, "isochoric_specific_heat_at_298_K_J_per_g_K": 0.294, "mean_on_site_force_constant_N_per_m": {"Ba": 57, "Ni": 101, "As": 133}, "rms_displacement_along_one_axis_at_298_K_Å": {"Ba": 0.103, "Ni": 0.118, "As": 0.108}, "rms_displacement_along_one_axis_at_0_K_Å": {"Ba": 0.04, "Ni": 0.05, "As": 0.045}, "rms_displacement_by_axis_at_298_K_Å": {"Ba": {"c": 0.107, "perpendicular to c": 0.101}, "Ni": {"c": 0.108, "perpendicular to c": 0.123}, "As": {"c": 0.113, "perpendicular to c": 0.105}}}, "measured": ["Measured on BaNi2As2 (C2/m): Debye temperature 250 K (from the low-temperature heat capacity).", "Measured: highest zone-centre phonon 235.2 cm⁻¹ (tetragonal ThCr2Si2-type, single crystal, 300 K, polarised Raman scattering)."], "ground_state": {"method": "r²SCAN", "program": "dft", "energy_above_hull_meV_per_atom": 0, "magnetic_order": "none"}, "notes_on_the_results": {"notes": ["The zone's boundary is listed only where a wave doubles the cell. The softest mode there has 48% of its kinetic energy on Ni, 41% on As and 11% on Ba, and moves the atoms mostly perpendicular to c. Ni moves furthest.", "The spectrum has no gap wider than 6 cm⁻¹.", "The remaining notes are on the crystal's structure and ground state.", "The crystal's relaxation began in space group C2/m with 5 atoms in the primitive cell, and ended within 0.03 Å of the higher symmetry of space group I4/mmm."]}, "run_times": {"this_property": ["r²SCAN single point, 2 runs (5 atoms): 23 s (1,152 k-points) and 27 s (2,048 k-points) on 4 vCPUs (Intel Xeon).", "r²SCAN single point, 37 runs: from 16 s (5 atoms, 1,152 k-points) to 83 s (20 atoms, 288 k-points) on 16 vCPUs (AMD EPYC), summing to 32 min.", "phonopy, phonon spectrum and thermal properties from given force constants (5 atoms): 2 s on 4 vCPUs (Intel Xeon).", "phonopy, phonon density of states from given force constants (5 atoms): 3 s on 4 vCPUs (Intel Xeon).", "phonopy, phonon dispersion from given force constants (5 atoms): 2 s on 4 vCPUs (Intel Xeon).", "Together these used 8.6 vCPU-hours."]}}